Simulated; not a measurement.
{"formula": "Mg4ZrAu5", "space_group": "P4/mmm", "property": "Bader charges", "method": {"name": "r²SCAN, with Bader's analysis of the density", "program": "our DFT code", "known_error": "In our tests on over 100 crystals, our DFT code's and VASP's mean charges of an element differed by 0.01 e in the median, and by about 0.3 e at most, in perchlorates, where our DFT code's match a calculation with all the electrons."}, "notes": ["Sites are numbered by element in the order of the structure's list, and are given only where an element's atoms differ by 0.05 e or more.", "A Bader charge is not an oxidation state: in a salt it's usually smaller, and in an alloy it also counts how the atoms share the space.", "Our own script averages the atoms' charges, and gives any maximum of the density on a bond between two like atoms of a non-metal or metalloid to those atoms.", "Electrons between the atoms, as in an electride, count as an atom's unless the density has a maximum there.", "The values leave out spin–orbit coupling.", "The remaining notes are on the crystal's structure and ground state.", "r²SCAN can give a metal moments that are too large, or that the real one lacks, and can choose the wrong order."], "caution": "The crystal's structure or ground state is in some doubt; see the notes after the results.", "structure": {"cell": {"a": 3.241, "c": 17.105}, "sites": [["Mg", "2g", 0, 0, 0.2085], ["Mg", "2g", 0, 0, 0.403], ["Zr", "1a", 0, 0, 0], ["Au", "1d", 0.5, 0.5, 0.5], ["Au", "2h", 0.5, 0.5, 0.1098], ["Au", "2h", 0.5, 0.5, 0.3057]], "relaxed_in": "r²SCAN", "starting_structure": "a calculated one from the Alexandria database"}, "values": {"mean_charges_e": {"Mg": 1.62, "Zr": 1.57, "Au": -1.61}, "charges_of_unlike_sites_e": {"Au1": -1.62, "Au2": -1.57, "Au3": -1.64}, "mean_basin_volumes_Å3": {"Mg": 5.7, "Zr": 14.6, "Au": 28.5}}, "ground_state": {"method": "r²SCAN", "program": "our DFT code", "energy_above_hull_meV_per_atom": 18, "magnetic_order": "ferromagnetic", "kind_of_order_is_decided_in_this_method": false}, "notes_on_the_results": {"notes": ["The remaining notes are on the crystal's structure and ground state.", "The magnetic order is undecided, since the lowest states are too close to rank with confidence."]}, "run_times": {"this_property": ["Our DFT code, r²SCAN single point with Bader charges (10 atoms, 512 k-points, spin-polarised): 31 s on 16 vCPUs (AMD EPYC)."]}}